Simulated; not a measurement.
{"formula": "ScZr2Fe", "space_group": "Immm", "property": "magnetic moments under pressure", "method": {"name": "r²SCAN, from cells of slightly less and more volume with the shape and atoms relaxed, at 0 K", "program": "dft", "known_error": "In our tests of r²SCAN on three strongly magnetic metals, the net moment's fall with pressure was within 12% of the measured one in two of them, but three times too small in YFe₂, and in 29 crystals whose d ln m/d ln V was 1 or more, another meta-GGA found no magnetic order in half, and typically differed by a factor of two in the rest."}, "notes": ["The remaining notes are on the crystal's structure and ground state.", "r²SCAN puts the magnetic metals Cr, Fe and Co too low in energy beside many of their compounds, so one that has been made can seem unstable, most of all where that element is among its competing phases.", "r²SCAN can give a metal moments that are too large, or that the real one lacks, and can choose the wrong order."], "structure": {"cell": {"a": 3.329, "b": 4.903, "c": 9.752}, "sites": [["Sc", "2a", 0, 0, 0], ["Zr", "4j", 0.5, 0, 0.2948], ["Fe", "2c", 0.5, 0.5, 0]], "relaxed_in": "r²SCAN", "starting_structure": "a calculated one from the Alexandria database"}, "values": {"log_moment_slope_with_log_volume": 3.2, "hydrostatic_bulk_modulus_GPa": 89.8}, "ground_state": {"method": "r²SCAN", "program": "dft", "energy_above_hull_meV_per_atom": 107, "magnetic_order": "antiferromagnetic"}, "notes_on_the_results": {"notes": ["With 2% less and more volume (steps of 0.02 in ln V), and the shape and atoms relaxed, in the same magnetic order, the pressure changes by +1.88 and −1.71 GPa, which is a bulk modulus of 89.8 GPa. Each 1% of volume changes a by 0.30%, b by 0.36% and c by 0.34%.", "The integral of the spin density's size, which is 0.63 μB per atom, changes by −6.08% when squeezed and by +6.73% when stretched, so d ln m/d ln V is 3.20."]}, "run_times": {"this_property": ["r²SCAN relaxation in a fixed cell, 6 runs (8 atoms, 576 k-points, spin-polarised): from 23 s (1 step) to 31 s (2 steps) on 16 vCPUs (Intel Xeon), summing to 2.6 min."]}}